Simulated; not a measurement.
{"property": "capture of carriers at a defect's level", "host": "wurtzite AlN", "formula": "AlN", "space_group": "P6_3mc", "defect": "C on a site of N next to S on a site of N", "symbol": "C_N–S_N", "level": "(+1/0)", "series": ["Capture at the levels of C_N–S_N in wurtzite AlN", "Capture at the (+1/0) level of C_N in wurtzite AlN, alone and with a neighbouring defect", "Capture at the (+1/0) level of S_N in wurtzite AlN, alone and with a neighbouring defect"], "method": "Every value is calculated by DFT, and not measured, in our plane-wave PAW DFT code. Each is under its method's name: the screened hybrid HSE06; DD-r²SCAN, which is r²SCAN with a share of 1/ε∞ = 0.236 of unscreened exact exchange; the middle-range hybrid HISS; or plain r²SCAN, whose gap is too narrow. The cell has 160 sites, on r²SCAN's lattice, with one mean-value k-point and smooth cutoffs centred on 480 eV (HSE06 and HISS) and 510 eV (DD-r²SCAN and r²SCAN). Each charge's start came from a search of many sites, shapes and spins in r²SCAN and HSE06, on an earlier build. HSE06 relaxed those starts. To find two states that a downhill path joins, one charge's structure is then given the other charge and relaxed. Each method relaxed both states at those spins, and followed each along the line through the minima, with closed shells kept unpolarised. Lower electronic states were searched for at both minima's structures, and not at the other points. The points take a looser SCF tolerance than the default, which moved a test's energy by under 0.2 meV. Where the carrier leaves its orbital on the defect, the difference of the two curves is extended as a straight line. Levels have Kumagai and Oba's correction (Phys. Rev. B 89, 195205), and count from that method's own band edges. The ions beyond the cell are added, as a second vibration that a point charge displaces, to the relaxation energies, Huang–Rhys factors, light, barriers and cross-sections. Cross-sections follow Alkauskas, Yan and Van de Walle (Phys. Rev. B 90, 075202), on each method's anharmonic curves. All take HSE06's electron–phonon coupling with the bands within 26 meV of the edge, uncorrected for the cell's charge, and a point charge's Sommerfeld factor at HSE06's harmonic mean mass. That analysis is by our own code. There is no spin–orbit coupling, dispersion term, vibrational entropy or narrowing of the gap by vibrations.", "lab_check": {"result": "This kind missed most of the marks that were set before it was compared with measurements. Only its levels passed. The figures are HSE06's, mostly for Si, Ge and GaN, and no gate oxide or silicon nitride was checked.", "levels": "Passed in HSE06 and DD-r²SCAN, and missed in the other two. 55 of 57 were found, and missed by 0.13 eV on average (10% of the gap), and by up to 0.67. DD-r²SCAN's missed by 0.13, HISS's by 0.18 and r²SCAN's by 0.28. Differences within a host missed by 0.14 eV, which is 90% of their mean size, though those over 0.2 eV had the right sign in 93% of pairs. The only three in oxides (Ga₂O₃ and ZnO) were all about 0.4 eV too shallow (34 to 71% of their depth). HSE06's gaps of GaN and AlN are 8% too narrow, and the other hybrids' 5 to 16% too wide. Oxides' gaps may be further off.", "relaxation_energies": "Missed. 20 were too large by 0.17 eV on average (53% of the measured mean), as an offset and not a factor, and the other hybrids' were larger still. In GaN about 0.07 eV of that comes from how the measured ones are defined. Changes within a host were good to 28%, and those over 0.1 eV had the right sign in 96% of pairs. Ten phonon energies were 37% too low, largely as they leave out the ions beyond the cell.", "light": "Missed. All 16 energies were too low, by 0.45 eV on average (17%; DD-r²SCAN's missed by 12% and HISS's by 11%) and by up to 1.3 in ZnO, though changes over 0.2 eV within a host all had the right sign. Ten widths in GaN were within 11% on average, but their order was unreliable.", "cross_sections": "Missed badly. 30 of 44 got a value. The 16 that release under three times their relaxation energy were off by a median factor of 10, and by up to 10⁵. The other 14 were off by a median factor of about 6,000, and by up to 10¹⁰ or more, nearly all too low, as were all 7 at attractive centres.", "barriers": "Missed. The cross-sections' own had a value for only 11, which missed by 0.02 eV on average, or as much as their size. Of the 16 classical barriers on the curves, 8 were under 0.1 eV, and the rest were 0.12 to 2.3 eV. So a high barrier or a small cross-section here doesn't show that the real capture is slow."}, "known_error": "A random sample, of 69 levels of 25 defects, was repeated in HSE06 in a cell about twice as large, at one k-point. In gaps over 2 eV the levels moved by 0.3% of the gap on average, the relaxation energies by 1.5% of their mean and the barriers by 5% of theirs. In narrower gaps those were 1.3%, 7% and 27%, the last mostly in a few cases. Cross-sections typically moved under twofold, but at worst by over 10⁵ (in Ge). By the later, fuller set of those repeats, about one in nine distances between the minima, and one in seven Huang–Rhys factors, moved by 10% or more. Searching 26 crossings in all coordinates changed their barriers by about 20% of their mean, and lowered 5 by over 0.1 eV. In a small cell, VASP's HSE06 repeated 172 sums of the two relaxation energies to 0.3% of their mean in the wider gaps, and to 0.5% in the narrower. In one more it ended in another electronic state, and was 55% higher. A barrier that rests on an extended curve is rough. Searching 61 defects again, with three times the random moves, found a lower state at 7 of their 183 stable charges (4%).", "definitions": "Q is the mass-weighted distance along the straight line from the higher charge's minimum (x = 0) to the lower's (x = 1). A charge's relaxation energy is its energy at the other's structure above its own minimum. Its phonon energy is from the cell's curvature along Q about that minimum, and its Huang–Rhys factor counts the phonons in its relaxation. A barrier on the curves is the least classical energy at which the two states meet, with the carrier at its band's edge. Tunnelling or a crossing off the line can make a real activation energy far lower, and a repulsive centre's field adds to it. Marcus's is (released − λ)²/4λ, for the mean relaxation energy λ, where the two are within twofold. A capture is inverted if it releases more than the final charge's relaxation energy. Light's energies are vertical ones, between the level and that band's edge. They're given where they lie in the gap and both charges keep the carrier on the defect, and don't show that it glows. A width is at half height, for a Gaussian. It takes one vibration along the line for all those in the cell, and so is narrower than they would give wherever soft and stiff ones both take part. A cross-section is for direct capture by many phonons alone, into one final structure, and is the coefficient over √(3kT/m), with the density-of-states mass. It leaves out capture through excited or hydrogen-like states, other vibrations, Auger capture and light, so a real one can be far larger. The carrier is taken to be in its band, though many oxides trap holes by themselves. A host's atom between the sites, with an empty site beside it, has sometimes just swung aside by about 1 Å, with its bonds whole. A small v is a vacancy.", "notes_with_values_in_HSE06_unless_they_name_another_method": ["Some of these results are doubtful; see the notes after them."], "band_gap_eV": {"HSE06": 5.59, "DD-r²SCAN": 6.65, "HISS": 6.62, "r²SCAN": 4.91}, "level_above_valence_band_eV": {"HSE06": 1.29, "DD-r²SCAN": 1.84, "HISS": 1.77, "r²SCAN": 0.83}, "distance_between_the_minima_u½Å": {"HSE06": 1.46, "DD-r²SCAN": 1.45, "HISS": 1.46, "r²SCAN": 1.39}, "longest_move_of_an_atom_Å": {"HSE06": 0.12, "DD-r²SCAN": 0.12, "HISS": 0.13, "r²SCAN": 0.12}, "part_of_each_relaxation_energy_from_ions_beyond_the_cell_eV": 0.2, "states": [{"charge": 1, "net_spin_μB": 1, "structure_in_HSE06": "One C lies on a 4-fold site of N, with 4 Al at 1.94 to 1.97 Å. One S lies on a 4-fold site of N, with 4 Al at 2.21 to 2.28 Å. Those two atoms are 3.08 Å apart.", "relaxation_energy_eV": {"HSE06": 0.76, "DD-r²SCAN": 0.82, "HISS": 0.86, "r²SCAN": 0.7}, "phonon_energy_meV": {"HSE06": 47, "DD-r²SCAN": 50, "HISS": 51, "r²SCAN": 47}, "Huang_Rhys_factor": {"HSE06": 14.0, "DD-r²SCAN": 14.0, "HISS": 15.0, "r²SCAN": 12.0}}, {"charge": 0, "net_spin_μB": 0, "structure_in_HSE06": "One C lies on a 4-fold site of N, with 4 Al at 1.88 to 1.90 Å. One S lies on a 4-fold site of N, with 4 Al at 2.21 to 2.24 Å. Those two atoms are 3.22 Å apart.", "relaxation_energy_eV": {"HSE06": 0.81, "DD-r²SCAN": 0.86, "HISS": 0.89, "r²SCAN": 0.77}, "phonon_energy_meV": {"HSE06": 50, "DD-r²SCAN": 52, "HISS": 53, "r²SCAN": 50}, "Huang_Rhys_factor": {"HSE06": 14.0, "DD-r²SCAN": 14.0, "HISS": 15.0, "r²SCAN": 13.0}}], "electron_capture": {"reaction": "C_N–S_N(+1) + e⁻ → C_N–S_N(0)", "centre": "attractive", "energy_released_eV": {"HSE06": 4.31, "DD-r²SCAN": 4.8, "HISS": 4.85, "r²SCAN": 4.08}, "barrier_on_the_curves_eV": {"HSE06": "over 2.5", "DD-r²SCAN": "over 2.5", "HISS": "over 2.5", "r²SCAN": "over 2.5"}, "Marcus's_barrier_eV": {"HSE06": "over 2.5", "DD-r²SCAN": "over 2.5", "HISS": "over 2.5", "r²SCAN": "over 2.5"}, "emitted_light_eV": {"HSE06": 3.5, "DD-r²SCAN": 3.95, "HISS": 3.96, "r²SCAN": 3.31}, "its_width_at_0_K_eV": {"HSE06": 0.54, "DD-r²SCAN": 0.56, "HISS": 0.57, "r²SCAN": 0.53}, "absorbed_light_that_frees_the_carrier_eV": {"HSE06": 5.07, "DD-r²SCAN": 5.63, "HISS": 5.7, "r²SCAN": 4.78}, "doubts_on_the_cross_section": "In HSE06 the capture releases over three times its relaxation energy, where one vibration gives far too little, and other routes usually take over. The coupling along the line is very weak, as it is where symmetry forbids it, so other vibrations, or a band just past the edge, may carry the capture. An attractive centre often captures much faster through its hydrogen-like states.", "direct_multiphonon_cross_section_at_300_K_cm²": {"HSE06": "under 1e-24", "DD-r²SCAN": "under 1e-24", "HISS": "under 1e-24", "r²SCAN": "under 1e-24"}, "in_HSE06": {"coupling_eV_per_u½Å": 0.002, "coupling_taken_at": "C_N–S_N(0)", "Sommerfeld_factor_at_300_K": 11.0}}, "hole_capture": {"reaction": "C_N–S_N(0) + h⁺ → C_N–S_N(+1)", "centre": "neutral", "energy_released_eV": {"HSE06": 1.29, "DD-r²SCAN": 1.84, "HISS": 1.77, "r²SCAN": 0.83}, "barrier_rests_on_an_extended_curve_in": "DD-r²SCAN, HISS and r²SCAN", "barrier_on_the_curves_eV": {"HSE06": 0.1, "DD-r²SCAN": 0.37, "HISS": 0.27, "r²SCAN": 0.01}, "Marcus's_barrier_eV": {"HSE06": 0.08, "DD-r²SCAN": 0.3, "HISS": 0.23, "r²SCAN": 0.0}, "emitted_light_eV": {"HSE06": 0.52, "DD-r²SCAN": 1.02, "HISS": 0.91, "r²SCAN": 0.13}, "its_width_at_0_K_eV": {"DD-r²SCAN": 0.54, "HISS": 0.55}, "absorbed_light_that_frees_the_carrier_eV": {"HSE06": 2.1, "DD-r²SCAN": 2.7, "HISS": 2.66, "r²SCAN": 1.6}, "direct_multiphonon_cross_section_at_300_K_cm²": {"HSE06": 2e-15, "DD-r²SCAN": 2.7e-17, "HISS": 1.1e-16, "r²SCAN": 1.2e-14}, "its_range_among_the_hybrids_in_decades": 1.9, "in_HSE06": {"coupling_eV_per_u½Å": 0.046, "coupling_taken_at": "C_N–S_N(+1)", "Sommerfeld_factor_at_300_K": 1.0, "coefficient_at_300_K_cm³_per_s": 1.9e-08, "cross_section_cm²": {"150 K": 2.2e-15, "450 K": 2.2e-15}, "its_activation_energy_near_300_K_eV": 0.0}}, "agreement_between_methods": {"the_level_lies": {"in the gap's lower half": "HSE06, DD-r²SCAN, HISS and r²SCAN"}, "the_lower_barrier_on_the_curves_is": {"the hole's": "HSE06, DD-r²SCAN, HISS and r²SCAN"}, "the_electron's_capture_is": {"inverted": "HSE06, DD-r²SCAN, HISS and r²SCAN"}, "the_hole's_capture_is": {"inverted": "HSE06, DD-r²SCAN, HISS and r²SCAN"}, "range_of_λ_among_the_hybrids_as_percent_of_its_mean": 10}, "atoms_in_HSE06": {"orbital_that_takes_the_carrier": "By Löwdin's projections at x = 0.5 and one k-point, which can make like atoms differ, it has 55% on C1 (mostly p), 6% on S1 (mostly p) and 6% on Al1 (mostly p), and 2% on the half of the atoms that is furthest from the defect.", "bonds_and_near_distances_that_change_most_Å_from_+1_to_0": ["Al4–C1 1.966 → 1.891", "Al3–C1 1.966 → 1.892", "Al1–C1 1.945 → 1.875", "Al2–C1 1.949 → 1.895", "Al7–S1 2.283 → 2.236", "N3–Al4 1.863 → 1.909"], "columns": "atom | place at x = 0, in Å from the defect's middle | move to x = 1, in Å | moments at x = 0 and 1, in μB | Bader charges likewise", "nearest_atoms": ["C1 | -0.74 -0.43 1.28 | -0.03 -0.02 0.01 | 0.51 0.00 | -2.46 -3.05", "S1 | 0.74 0.43 -1.28 | 0.05 0.03 -0.09 | 0.07 0.00 | -1.67 -1.72", "Al1 | -1.10 -0.64 -0.62 | 0.10 0.05 0.06 | 0.07 0.00 | 2.43 2.42", "Al2 | 0.86 0.50 1.86 | -0.06 -0.03 -0.06 | 0.04 0.00 | 2.46 2.45", "Al3 | -0.71 -2.33 1.80 | -0.04 0.07 0.04 | 0.05 0.00 | 2.46 2.45", "Al4 | -2.37 0.55 1.80 | 0.04 -0.07 0.04 | 0.05 0.00 | 2.46 2.45", "Al5 | 2.58 -0.58 -0.58 | 0.00 0.01 -0.01 | 0.00 0.00 | 2.46 2.46", "Al6 | 0.80 2.53 -0.58 | 0.00 -0.01 -0.01 | 0.00 0.00 | 2.46 2.46", "Al7 | 0.79 0.46 -3.56 | 0.01 0.01 -0.04 | 0.01 0.00 | 2.47 2.47", "N1 | -2.31 0.47 3.69 | -0.03 0.01 0.05 | 0.04 0.00 | -2.46 -2.49", "N2 | -0.75 -2.24 3.70 | -0.01 -0.03 0.05 | 0.04 0.00 | -2.46 -2.49", "N3 | -2.32 2.31 1.20 | 0.00 -0.03 0.02 | 0.00 0.00 | -2.49 -2.48"]}, "curves_in_HSE06": {"columns": "x | Q in u½Å | the cell's energy in eV above its own minimum, of C_N–S_N(+1) | of C_N–S_N(0). Brackets mark a point that the curve leaves out, as one charge's electrons are changing their state there or before it, and a dash one that wasn't obtained.", "points": ["-2.17 | -3.17 | 2.593 | 5.688", "-1.58 | -2.31 | 1.395 | 3.863", "-1.03 | -1.50 | 0.597 | 2.437", "-0.50 | -0.72 | 0.139 | 1.347", "0.00 | 0.00 | 0.000 | 0.611", "0.25 | 0.36 | 0.035 | 0.347", "0.50 | 0.73 | 0.142 | 0.155", "0.75 | 1.09 | 0.319 | 0.039", "1.00 | 1.46 | 0.564 | 0.000", "1.47 | 2.15 | 1.201 | 0.143", "1.97 | 2.87 | (1.981) | 0.605", "2.46 | 3.60 | – | 1.405", "2.98 | 4.35 | – | 2.606"]}, "repeats": {"HSE06_in_72_sites_at_one_k_point": {"level_above_valence_band_eV": 1.16, "distance_u½Å": 1.45, "relaxation_energies_eV": [0.78, 0.82], "barriers_eV": {"electron": "over 2.5", "hole": 0.05}, "sum_of_that_cell's_own_two_relaxation_energies_at_those_structures_eV": {"HSE06 in our DFT code": 1.082, "HSE06 in VASP 6.6.1, at 600 eV": 1.083, "the RPA on HSE06's orbitals, in our DFT code, for which one k-point is rough, above all in a narrow gap": 1.103}}, "HSE06_in_320_sites_at_one_k_point": {"level_above_valence_band_eV": 1.3, "distance_u½Å": 1.51, "relaxation_energies_eV": [0.76, 0.81], "barriers_eV": {"electron": "over 2.5", "hole": 0.12}, "cross_sections_at_300_K_cm²": {"electron": "under 1e-24", "hole": 1.6e-15}}}, "host_crystal": {"primitive_cell_Å": ["3.1071 0.0000 0.0000", "-1.5536 2.6908 0.0000", "0.0000 0.0000 4.9789"], "supercell_matrix": [[-4, 0, 0], [1, -2, 2], [2, 5, 0]], "nearest_image_Å": 12.4, "means_over_directions_in_r²SCAN": {"optical_permittivity": 4.24, "static_permittivity": 8.23, "mean_longitudinal_optical_phonon_meV": 113}, "masses_of_one_band_and_valley_in_HSE06": {"electron": {"density_of_states": 0.3, "harmonic_mean": 0.3}, "hole": {"density_of_states": 1.6, "harmonic_mean": 0.64}}}, "notes_on_the_results": {"notes_with_values_in_HSE06_unless_they_name_another_method": ["This C_N–S_N(+1) lies 0.05 eV above the lowest that was found at that charge. The level between the two charges' lowest states is at 1.34 eV from the valence band's edge.", "When the lowest C_N–S_N(+1) was given an electron, it relaxed to a state 0.15 eV above the lowest C_N–S_N(0)."]}, "run_times": ["HSE06 relaxation and search for lower electronic states in our DFT code, 4 runs (160 atoms): 15 to 41 s each on one H100.", "HSE06 in our DFT code: both charges' relaxations, the points of both curves, and the searches for lower electronic states, 3 runs (72 to 320 atoms): 81 to 293 s each on one H100.", "HSE06 relaxation of the perfect supercell, and band edges in the primitive cell, in our DFT code, 3 runs (72 to 320 atoms): 11 to 24 s each on one H200.", "HSE06 electron–phonon couplings with the band edges in our DFT code, 2 runs (160 to 320 atoms): 99 to 267 s each on one H100.", "DD-r²SCAN in our DFT code: both charges' relaxations, the points of both curves, and the searches for lower electronic states (160 atoms): 148 s on one H100.", "DD-r²SCAN relaxation of the perfect supercell, and band edges in the primitive cell, in our DFT code (160 atoms): 17 s on one H200.", "HISS in our DFT code: both charges' relaxations, the points of both curves, and the searches for lower electronic states (160 atoms): 188 s on one H100.", "HISS relaxation of the perfect supercell, and band edges in the primitive cell, in our DFT code (160 atoms): 34 s on one H200.", "r²SCAN in our DFT code: both charges' relaxations, the points of both curves, and the searches for lower electronic states (160 atoms): 386 s on 32 vCPUs (Intel Xeon 6975P-C).", "r²SCAN relaxation of the perfect supercell, and band edges in the primitive cell, in our DFT code (160 atoms): 12 s on one H200.", "two points in the RPA on HSE06's orbitals in our DFT code, in the small cell, 2 runs (72 atoms): 87 to 133 s each on one H100."]}